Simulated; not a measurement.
{"formula": "LiP", "space_group": "P2_1/c", "property": "orbital make-up of the electronic states", "method": {"name": "r²SCAN, with Löwdin's projections of the states", "program": "our DFT code", "known_error": "In our tests on 61 crystals, our DFT code and VASP agreed within 0.05 eV on a centre and 1 point on a share nine times in ten, but another choice of orbitals often changes a share by 10 to 60% of itself, and typically moves a centre by 0.1 eV, or by 0.3 for an early metal's d and 0.7 for a metal's p."}, "notes": ["Our DFT code projects the states on free atoms' orbitals, made orthogonal by Löwdin's method, and our own script averages over energy, so counts and shares are approximate.", "A shell's centre is the mean energy of the middle 80% of its filled states, over all its element's atoms, and its marks are the means around their 10% and 90% points. Its count includes its share of the bonds, so a formally empty shell has one too.", "Energies are from the valence-band top, and states are counted down to −17 eV. A shell may have gaps between its marks, so its centre is a mean and needn't be a level. Weight in a distant band can pull a mark far out, and the centre too.", "The shares of the highest filled and the lowest empty state are means over any states that are degenerate with them. Those within 0.3 eV can differ, since a flatter band nearby can outweigh that state.", "The remaining notes are on the crystal's structure and ground state.", "The gap in r²SCAN is typically 20 to 30% too narrow, by our tests."], "caution": "Some of these results are doubtful; see the notes after them.", "values": {"filled_shells": {"P 3p": {"electrons_per_atom": 3.9, "centre_eV": -3.46, "lower_mark_eV": -8.1, "upper_mark_eV": -0.9}}, "shares_within_0.3_eV_of_the_valence_band_top_percent": {"P 3p": 90, "the rest": 10}, "shares_within_0.3_eV_of_the_conduction_band_bottom_percent": {"P 3p": 59, "the rest": 41}, "shares_of_the_highest_filled_state_percent": {"P 3p": 94, "the rest": 6}, "shares_of_the_lowest_empty_state_percent": {"P 3p": 62, "the rest": 38}}, "structure": {"cell": {"a": 5.602, "b": 4.948, "c": 10.236, "beta": 117.98}, "sites": [["Li", "4e", 0.2159, 0.1132, 0.329], ["Li", "4e", 0.2266, 0.6587, 0.5308], ["P", "4e", 0.3059, 0.157, 0.6127], ["P", "4e", 0.3167, 0.6057, 0.2923]], "relaxed_in": "r²SCAN", "starting_structure": "a measured one from the Crystallography Open Database"}, "ground_state": {"method": "r²SCAN", "program": "our DFT code", "energy_above_hull_meV_per_atom": 0, "magnetic_order": "none"}, "notes_on_the_results": {"notes": ["The rest of the states lies in shells that aren't named, such as most elements' outer s, or in no orbital, as between the atoms. At the conduction-band bottom it is so large that the named shells are a poor description. Most metals' empty p shells aren't projected on, so their neighbours' counts and shares take in part of that weight."]}, "run_times": {"this_property": ["Our DFT code, r²SCAN single point with density of states (16 atoms, 75 k-points, 660-point k-mesh for the density of states): 18 s on 16 vCPUs (AMD EPYC)."]}}